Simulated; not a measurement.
{"formula": "Ni2RhCu5", "space_group": "Pbam", "property": "plasma frequency and Fermi velocity", "method": {"name": "r²SCAN", "program": "The DFT code and BoltzTraP2 26.3.1", "known_error": "In our tests on 28 metals, its plasma frequencies missed the measured ones by 13% in the median and were mostly too high, most of all in the magnets Fe and FeSn, at 1.7 and 2.6 times the measured."}, "notes": ["BoltzTraP2 interpolated the bands from 3458 irreducible k-points. The sums over the Fermi surface are at 300 K, without spin–orbit coupling. The plasma frequency is Drude's, unscreened. All electrons are taken to have one mean free path λ, which isn't calculated. Correlations that make electrons heavier are left out."], "structure": {"cell": {"a": 5.084, "b": 10.14, "c": 3.57}, "sites": [["Ni", "4g", 0.2482, 0.1252, 0], ["Rh", "2b", 0, 0, 0.5], ["Cu", "2d", 0, 0.5, 0.5], ["Cu", "4g", 0.2424, 0.3714, 0], ["Cu", "4h", 0.002, 0.7485, 0.5]], "relaxed_in": "r²SCAN", "starting_structure": "a calculated one from the Alexandria database"}, "values": {"plasma_frequency_eV": 3.3, "rms_fermi_velocity_1e5_m_per_s": 2.62, "resistivity_times_mean_free_path_1e-16_ohm_m2": 13.4, "lowest_plasma_frequency_eV": 2.96, "highest_plasma_frequency_eV": 3.79, "resistivity_times_mean_free_path_along_best_axis_1e-16_ohm_m2": 11.0, "resistivity_times_mean_free_path_along_worst_axis_1e-16_ohm_m2": 16.4}, "ground_state": {"method": "r²SCAN", "program": "dft", "energy_above_hull_meV_per_atom": 54, "magnetic_order": "none"}, "notes_on_the_results": {"notes": ["The plasma frequency is 3.79 eV along a, 3.09 along b and 2.96 along c, with a root mean square of 3.30. On their own k-mesh, these sums have 0.70 states per eV and atom at the Fermi level.", "The resistivity times λ is 11.0 × 10⁻¹⁶ Ω m² along a, 13.7 along c and 16.4 along b, with a harmonic mean of 13.4."]}, "run_times": {"this_property": ["r²SCAN single point with band energies, 17 runs (16 atoms, 240 k-points): from 11 s (bands at 88 k-points) to 83 s (bands at 429 k-points) on 16 vCPUs, summing to 12 min.", "BoltzTraP2, band interpolation and Boltzmann transport, 4 runs (16 atoms, 16 bands): from 9 s (88 irreducible k-points) to 18 s (1,285 irreducible k-points) on 4 vCPUs (AMD EPYC), summing to 46 s.", "BoltzTraP2, band interpolation and Boltzmann transport (16 atoms, 16 bands, 3,458 irreducible k-points): 47 s on 32 vCPUs (Intel Xeon).", "Together these used 3.7 vCPU-hours."]}}